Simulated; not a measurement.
{"formula": "Ba2AcNpN4", "space_group": "P2/m", "property": "magnetic ground state among collinear orders", "method": {"name": "r²SCAN", "program": "dft", "known_error": "On compounds of Ce, Yb and the actinides in our tests, it told rightly whether a magnet has a net moment or is an antiferromagnet in 29 of 41, and gave moments to 30 of 43 that have no magnetic order."}, "notes": ["The moments are spins alone, and a site's is that within a sphere whose radius is about 0.4 of its atom's shortest bond.", "A label such as N1 counts that element's sites, in the structure's order.", "The values with spin–orbit coupling rest on a further run, with no atom moved and the spins started along c. All the others leave it out. A small change in an actinide's spin doesn't show that the coupling matters little.", "The polarisation is averaged over about 0.1 eV.", "A partly filled 5f shell has several states in r²SCAN, and a calculation can end in one that is up to 0.1 eV per atom above the lowest, with another gap and another ranking of the magnetic orders. In our tests, r²SCAN's volumes for metals with moments on uranium, plutonium or americium ran from 6% too small to 15% too large.", "The moments on neptunium are the spins alone, without the orbital moment, which opposes the spin and is usually as large or larger. The real moments on neptunium, and their order, may be quite different, and in many such metals they vanish.", "DFT can miss strong correlation in the 5f bands of neptunium, so the real states at the Fermi level may be quite different.", "r²SCAN can give a metal moments that are too large, or that the real one lacks, and can choose the wrong order."], "caution": "Some of these results are doubtful; see the notes after them.", "values": {"magnetic_order": "ferromagnetic", "kind_of_order_is_decided_in_this_method": false, "net_moment_μB_per_formula_unit": 1.77, "magnetisation_T": 0.13, "site_moments_μB": {"Np": 1.68, "N1": -0.1, "N2": -0.11}, "spin_polarisation_at_fermi_level_percent": 49, "with_spin_orbit": {"sizes_of_spin_moments_μB": {"Np": 1.55}, "net_spin_moment_μB_per_formula_unit": 1.61}, "without_it_on_the_same_k_points": {"sizes_of_spin_moments_μB": {"Np": 1.68}, "net_spin_moment_μB_per_formula_unit": 1.7}, "list_of_orders": [{"order": "spins opposed in none of the Np–Np pairs at 3.73 Å, all at 6.53 Å and all at 6.76 Å", "energy_meV_per_magnetic_atom": -0.5}, {"order": "parallel spins", "energy_meV_per_magnetic_atom": 0}, {"order": "spins opposed in none of the Np–Np pairs at 3.73 Å, all at 6.53 Å and none at 6.76 Å", "energy_meV_per_magnetic_atom": 6.7}, {"order": "spins opposed in none of the Np–Np pairs at 3.73 Å, none at 6.53 Å and all at 6.76 Å", "energy_meV_per_magnetic_atom": 7.7}, {"order": "spins opposed in all of the Np–Np pairs at 3.73 Å, all at 6.53 Å and all at 6.76 Å (1.3 μB on Np)", "energy_meV_per_magnetic_atom": 32}]}, "structure": {"cell": {"a": 6.52, "b": 3.763, "c": 6.761, "beta": 109.67}, "sites": [["Ba", "1a", 0, 0, 0], ["Ba", "1e", 0.5, 0.5, 0], ["Ac", "1f", 0, 0.5, 0.5], ["Np", "1g", 0.5, 0, 0.5], ["N", "2m", 0.2927, 0, 0.6795], ["N", "2n", 0.2853, 0.5, 0.3012]], "relaxed_in": "r²SCAN", "starting_structure": "a calculated one from the Alexandria database"}, "ground_state": {"method": "r²SCAN", "program": "dft", "energy_above_hull_meV_per_atom": 91}, "notes_on_the_results": {"notes": ["By their coarse meshes of k-points, the list's energies can be several meV off.", "The magnetic order is undecided, since the lowest states are too close to rank with confidence. The values are for one of them.", "This is the lowest state found from 12 collinear starts. The list's distances and energies, per Np, are from rougher runs with fewer k-points, on the structure to which parallel spins first relaxed. The differences below zero are too small for those runs to tell, and the lowest had no final run. The list leaves out further states, from +19.0 up."]}}